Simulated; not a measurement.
{"formula": "Pt2GeO6", "space_group": "C2/m", "property": "Seebeck coefficient against doping and temperature", "of": {"carriers": "holes"}, "method": {"name": "Boltzmann equation at a constant relaxation time, on r²SCAN's bands with spin–orbit coupling and without rVV10", "program": "The DFT code and BoltzTraP2 26.3.1", "known_error": "In our only tests with gaps over 1 eV in r²SCAN, on three oxides and TiCoSb, whose gaps reach 2.2 eV, it fell short of all 14 measured coefficients, typically by a third."}, "notes": ["BoltzTraP2 interpolated the bands from 276 k-points that symmetry leaves distinct, and misses further points near the edges by about 1 meV.", "Each mass is that of one parabolic band with as many holes and the same conductivity or Seebeck coefficient.", "The values without an axis are for grains of all orientations side by side. In so low a symmetry the axes are the conductivity's principal ones, which are found anew at each doping and temperature.", "While one sign of carrier conducts, the coefficient depends on how the relaxation time changes with energy, and not on its length. The second set of values has scattering in proportion to the density of states, which in doped crystals missed measurements by more, nearly always falling short, and sometimes had the wrong sign.", "Doping only moves the Fermi level in the static crystal's bands, which is crude at 10²¹ per cm³. Phonon drag and polarons are left out, and whether the crystal can be so doped or so heated isn't calculated.", "The remaining notes are on the crystal's structure and ground state.", "In our tests on compounds of Rh, Ir, Pd, Pt or Au with oxygen or a halogen, the gap in r²SCAN+rVV10 was typically 30 to 50% narrower than HSE06's, which may itself be too wide."], "caution": "Some of these results are doubtful; see the notes after them.", "structure": {"cell": {"a": 12.246, "b": 3.026, "c": 5.577, "beta": 95.34}, "sites": [["Pt", "4i", 0.3368, 0, 0.6712], ["Ge", "2a", 0, 0, 0], ["O", "4i", 0.1535, 0, 0.089], ["O", "4i", 0.1731, 0, 0.568], ["O", "4i", 0.4984, 0, 0.7755]], "relaxed_in": "r²SCAN+rVV10", "starting_structure": "a calculated one from the Alexandria database"}, "values": {"net_doping_per_cm3": [1e+18, 1e+19, 1e+20, 1e+21], "seebeck_coefficient_microvolt_per_K": {"300 K": [696, 497, 301, 124], "600 K": [774, 576, 378, 186], "900 K": [809, 611, 412, 215]}, "seebeck_coefficient_with_scattering_by_density_of_states_microvolt_per_K": {"300 K": [650, 452, 255, 79], "600 K": [733, 535, 337, 151], "900 K": [781, 582, 384, 192]}, "seebeck_coefficient_by_axis_microvolt_per_K": {"best conducting": {"300 K": [688, 490, 293, 115], "600 K": [757, 559, 361, 165], "900 K": [785, 586, 388, 188]}, "second": {"300 K": [746, 548, 351, 174], "600 K": [839, 641, 443, 247], "900 K": [866, 668, 470, 269]}, "third": {"300 K": [683, 484, 286, 86], "600 K": [736, 537, 339, 141], "900 K": [778, 580, 381, 186]}}, "conductivity_over_relaxation_time_1e18_per_ohm_m_s": {"300 K": [0.01, 0.1, 1.0, 9.2], "600 K": [0.0084, 0.084, 0.83, 7.7], "900 K": [0.007, 0.07, 0.69, 6.5]}, "conductivity_over_relaxation_time_by_axis_1e18_per_ohm_m_s": {"best conducting": {"300 K": [0.025, 0.25, 2.4, 21], "600 K": [0.018, 0.18, 1.8, 16], "900 K": [0.014, 0.14, 1.4, 12]}, "second": {"300 K": [0.0042, 0.042, 0.43, 5.1], "600 K": [0.0056, 0.056, 0.57, 6.1], "900 K": [0.0063, 0.063, 0.63, 6.5]}, "third": {"300 K": [0.0018, 0.018, 0.18, 1.4], "600 K": [0.0012, 0.012, 0.11, 0.94], "900 K": [0.00082, 0.0082, 0.08, 0.7]}}, "fermi_level_below_the_valence_band_top_eV": {"300 K": [-0.15, -0.09, -0.03, 0.05], "600 K": [-0.36, -0.24, -0.12, 0.02], "900 K": [-0.58, -0.4, -0.22, -0.03]}, "conductivity_mass_in_electron_masses": {"300 K": [2.7, 2.7, 2.8, 3.1], "600 K": [3.4, 3.4, 3.4, 3.6], "900 K": [4.0, 4.0, 4.1, 4.3]}, "seebeck_mass_in_electron_masses": {"300 K": [4.8, 4.8, 4.8, 4.7], "600 K": [4.4, 4.4, 4.4, 4.2], "900 K": [3.8, 3.8, 3.8, 3.6]}, "highest_power_factor_over_relaxation_time_1e10_W_per_m_K2_s": {"300 K": 15, "600 K": 27, "900 K": 30}, "doping_at_that_power_factor_per_cm3": {"300 K": 7e+20, "600 K": 1e+21, "900 K": 1e+21}, "seebeck_coefficient_at_that_power_factor_microvolt_per_K": {"300 K": 152, "600 K": 186, "900 K": 215}, "gap_of_these_bands_eV": 1.93}, "ground_state": {"method": "r²SCAN+rVV10", "program": "dft", "energy_above_hull_meV_per_atom": 107, "magnetic_order": "none"}, "notes_on_the_results": {"notes": ["The bands have a gap of 1.93 eV, against a gap of 1.89 eV without spin–orbit coupling.", "Within 0.3 eV of their top, the valence bands have maxima at the zone-boundary point k = (1, 0, 0) (one valley). Here k is in the reciprocal axes of the conventional cell. Valleys with a barrier of under 15 meV between them count as one.", "The highest power factor is sought among the dopings of 10¹⁷ to 10²¹ per cm³ that give the coefficient the carriers' own sign, and leave the Fermi level within 0.5 eV of the gap. At 600 and 900 K it is still rising at one of those limits."]}, "run_times": {"this_property": ["r²SCAN single point, 2 runs (9 atoms): 7 s (96 k-points) and 11 s (384 k-points) on 4 vCPUs (AMD EPYC).", "r²SCAN single point with band energies, 2 runs (9 atoms, 96 k-points): 8 s (bands at 21 k-points) and 11 s (bands at 182 k-points) on 4 vCPUs (AMD EPYC).", "r²SCAN+SOC single point with band energies, 3 runs (9 atoms, 96 k-points): from 7 s (bands at 14 k-points) to 18 s (bands at 190 k-points) on 16 vCPUs (AMD EPYC), summing to 38 s.", "BoltzTraP2, band interpolation and Boltzmann transport (9 atoms, 7 bands, 276 irreducible k-points): 10 s on 4 vCPUs (Intel Xeon).", "BoltzTraP2, band interpolation and search for valleys (9 atoms, 7 bands, 276 irreducible k-points): 5 s on 4 vCPUs (Intel Xeon).", "Together these used 14 vCPU-minutes."]}}